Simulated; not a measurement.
{"formula": "Mg3PdAg2", "space_group": "P4/mmm", "property": "electric field gradients and quadrupole couplings", "method": {"name": "r²SCAN", "program": "our DFT code", "known_error": "In our tests on 74 crystals, 83 quadrupole couplings of various elements lay typically 10% from the measured ones, and within 25% four times in five, though small ones can be far off."}, "notes": ["The gradients are for atoms at rest. Vzz is the tensor's principal value of largest size. A coupling is the size of eQVzz/h, for the isotope's tabulated quadrupole moment Q (Stone, IAEA, INDC(NDS)-0833, 2021). A site's number counts its element's sites in the structure's order.", "The gradient at Pd is what is left of large parts that cancel. In our repeats of gradients over 0.3 × 10²¹ V/m² that passed our other checks, our DFT code's and VASP's sizes differed by over a quarter at 3 of 36 sites of Pd and 12 of 55 of Pt."], "caution": "Some of these results are doubtful; see the notes after them.", "values": {"sites": {"Mg1": {"Vzz_1e21_V_per_m2": -0.15, "asymmetry": 0.0, "Vzz_axis": "along c", "isotope": "25Mg", "quadrupole_coupling_size_MHz": 0.727, "highest_NQR_line_MHz": 0.218}, "Mg2": {"Vzz_1e21_V_per_m2": 0.14, "asymmetry": 0.0, "Vzz_axis": "along c (towards a neighbouring Mg)", "isotope": "25Mg", "quadrupole_coupling_size_MHz": 0.691, "highest_NQR_line_MHz": 0.207}, "Pd": {"Vzz_1e21_V_per_m2": 1.03, "asymmetry": 0.0, "isotope": "105Pd", "quadrupole_coupling_size_MHz": 16.5, "highest_NQR_line_MHz": 4.95}, "Ag": {"Vzz_1e21_V_per_m2": null}}}, "structure": {"cell": {"a": 3.225, "c": 9.96}, "sites": [["Mg", "1a", 0, 0, 0], ["Mg", "2g", 0, 0, 0.3472], ["Pd", "1d", 0.5, 0.5, 0.5], ["Ag", "2h", 0.5, 0.5, 0.1746]], "relaxed_in": "r²SCAN", "starting_structure": "a calculated one from the Alexandria database"}, "ground_state": {"method": "r²SCAN", "program": "our DFT code", "energy_above_hull_meV_per_atom": 0, "magnetic_order": "none"}, "notes_on_the_results": {"notes": ["In 10²¹ V/m², Vzz comes out as +0.05 (asymmetry 0.00) at Ag. That isn't given as a value, since it changes much with the k-points.", "At Mg1, a coarser mesh of k-points changes the gradient by 7%.", "At Pd, a coarser mesh of k-points may change the gradient by up to a quarter, or by 0.04 × 10²¹ V/m² where it is small."]}, "run_times": {"this_property": ["Our DFT code, r²SCAN single point with electric field gradients (6 atoms, 3,888 k-points): 10 s on 16 vCPUs (AMD EPYC).", "Our DFT code, r²SCAN single point with electric field gradients (6 atoms, 1,800 k-points): 18 s on 4 vCPUs (AMD EPYC).", "Together these used 3.9 vCPU-minutes."]}}